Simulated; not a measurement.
{"formula": "Sc2Ag3Sn3", "space_group": "Pmmm", "property": "optical response and colour of a metal", "method": {"name": "r²SCAN", "program": "dft", "known_error": "In our tests on 21 metals, its reflectance near 633 nm missed the measured one by 4 percentage points in the median, but by 19 to 28 in copper, TiN and AuAl₂, and in an earlier test by 38 in VN."}, "notes": ["The spectrum is that of independent particles, without local fields or spin–orbit coupling. The free electrons' damping isn't calculated, but taken as 0.1 eV. The transitions between bands are smeared by 0.1 eV, and their lifetimes, which would smooth peaks and dips, are left out.", "A reflectance is a flat surface's at normal incidence, and the colour is that of its mirror reflection in daylight. They and ε are means over polarisations. The film is free-standing and has that mean ε, and the sunlight is AM1.5G. The sphere is far smaller than the wavelength, and a value for a range is a mean over photon energy.", "r²SCAN puts the filled d bands of Ag too high, so any transitions from them begin too low, in a true metal by some tenths of an eV.", "The lowest plasmon is taken as the first energy at which ε₁ rises through zero with an ε₂ under 2, or under 5 if that zero is sharp. The strongest peak of energy loss can lie far higher. Over 8 eV ε₁ often grazes zero, so the plasmon can be many eV wide, and another zero could have counted. Its energy hasn't been tested against measurement.", "The remaining notes are on the crystal's structure and ground state.", "r²SCAN puts grey tin, the reference for Sn, about 0.1 eV per atom too far below white tin, the metal (against the real difference in Mehl et al., arXiv:2010.07168). So a metal's formation energy can be about 0.1 eV too high for each Sn atom, as our fit to measured intermetallics also finds, with a wide scatter. That changes its energy above the hull only where elemental Sn is a competing phase."], "structure": {"cell": {"a": 4.356, "b": 4.563, "c": 8.323}, "sites": [["Sc", "2q", 0, 0, 0.2528], ["Ag", "1e", 0, 0.5, 0], ["Ag", "2t", 0.5, 0.5, 0.2362], ["Sn", "1b", 0.5, 0, 0], ["Sn", "1d", 0.5, 0, 0.5], ["Sn", "1g", 0, 0.5, 0.5]], "relaxed_in": "r²SCAN", "starting_structure": "a calculated one from the Alexandria database"}, "values": {"unscreened_plasma_energy_of_free_electrons_eV": 4.07, "least_unscreened_plasma_energy_over_polarisations_eV": 3.82, "polarisation_of_plasmon_and_onset": "along c", "lowest_plasmon_eV": 12.72, "interband_onset_eV": null, "reflectance_percent": {"450 nm": 57, "550 nm": 60, "633 nm": 62, "650 nm": 62}, "permittivity_at_633_nm": {"ε1": -6.8, "ε2": 25}, "interband_ε2": {"0.5 eV": 67, "0.75 eV": 54, "1 eV": 38, "1.25 eV": 35, "1.5 eV": 32, "2 eV": 24, "3 eV": 12, "5 eV": 7.8}, "plasmonic_quality_−ε1/ε2_at_633_nm": 0.27, "colour_CIELAB": {"L*": 82, "a*": 1, "b*": 3, "C*": 3}, "sunlight_absorbed_by_an_opaque_piece_percent": 37, "daylight_through_a_10_nm_film_percent": 21, "width_of_hyperbolic_range_eV": 0.0, "absorption_of_a_small_sphere_in_water_um2_per_um3": {"400 to 700 nm": 16, "700 to 1350 nm": 4.4}, "mean_interband_ε2_from_800_to_2500_nm": 44}, "ground_state": {"method": "r²SCAN", "program": "dft", "energy_above_hull_meV_per_atom": 57, "magnetic_order": "none"}, "notes_on_the_results": {"notes": ["The free electrons' plasma energy is 4.07 eV (4.1 along a, 3.8 along b and 4.3 along c). The plasmon is given for light polarised along c, where the crystal conducts best. That polarisation's ε₁ first rises through zero at 3.23 eV, but with an ε₂ of 11 that is too damped to count as a plasmon. The lowest zero that is sharp, or has little loss, is the plasmon at 12.72 eV.", "For light polarised along c, the ε₂ of the transitions between bands is already over 1 at 0.3 eV, the lowest energy that is looked at, so no onset is given. A clear window, in which it stays under 1 just above the plasmon, is looked for only where the plasmon lies under 5 eV.", "At 633 nm, depending on the polarisation, it reflects 64% along a, 66% along b and 57% along c, a contrast of 8 points by the unrounded values.", "The absorption of a small sphere of it in water has no strong, clear peak between 0.5 and 5 eV, but rises to 70 μm² per μm³ by 5 eV. The sphere's plasmon needs ε₁ near −3.5 and a small ε₂.", "From 3.86 eV to 4.20 eV, ε₁ is negative for one polarisation and positive for another, and that is the widest of several such stretches. But to count as hyperbolic it has to be larger in size than ε₂ in both, and no such range is 0.05 eV wide. Within that stretch it comes nearest at 4.08 eV, where ε is −2.4 + 9.3i along a, −3.6 + 8.3i along b and 1.0 + 11i along c."]}, "run_times": {"this_property": ["r²SCAN single point with independent-particle optics (8 atoms, 392 k-points, 196-point k-mesh for the optics, 120 bands, k·p interpolation between the k-points): 65 s on 4 vCPUs (AMD EPYC)."]}}